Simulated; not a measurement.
{"formula": "Na2Co(PO4)F", "space_group": "P6_3/m", "property": "relaxed structure and formation energy", "method": {"name": "r²SCAN+U (U = 2.3 eV on Co)", "program": "dft", "known_error": "On oxides and halides with a U in our tests, it missed measured formation enthalpies by 0.03 eV per atom and volumes by 1% on average. Its competing phases and elements may have used any of our builds. Put on one zero, their energies agreed within 0.13 meV per atom in nine of ten, but about one magnetic run in fifty ended in another state."}, "notes": ["A learned potential took the relaxation's first steps, and DFT finished it. No distortion of lower symmetry was looked for, except any that an order of spins or orbitals brings, so the crystal may be unstable against one.", "The hull is built from a list of measured and predicted phases of these elements, in the same method. Most of those were relaxed by a learned potential and then loosely by DFT, which in a few left the potential's cell as it was.", "The energies of the metals with a U, and of O₂, F₂ and Cl₂, each have a shift that is fitted to measured formation enthalpies.", "In our tests on fluorides of Cr and Co, the method favoured the metal's higher valence by about 0.2 eV per metal atom, which bears on the energy above the hull.", "A label such as Na1 counts that element's sites, in the structure's order.", "The measured crystal that matches it was made under high pressure, and may be only metastable at normal pressure.", "The formation energy is relative to bcc Na, Co's fitted energy, black P (measured enthalpies usually start from red P or else from white P, which lies higher), O₂'s fitted energy and F₂'s fitted energy.", "In our tests on oxides, the gap in r²SCAN with a U missed measured ones by 0.5 eV on average, and was about as often too wide as too narrow.", "r²SCAN+U can choose the wrong magnetic order, or give one to a crystal that really has none."], "caution": "Some of these results are doubtful; see the notes after them.", "structure": {"cell": {"a": 10.488, "c": 6.55}, "sites": [["Na", "2b", 0, 0, 0], ["Na", "4f", "1/3", "2/3", 0.0359], ["Na", "6h", 0.1419, 0.3157, 0.25], ["Co", "6g", 0.5, 0, 0], ["P", "6h", 0.37, 0.1908, 0.25], ["O", "6h", 0.2014, 0.1042, 0.25], ["O", "6h", 0.4344, 0.0853, 0.25], ["O", "12i", 0.142, 0.4283, 0.556], ["F", "6h", 0.1385, 0.6226, 0.25]], "relaxed_in": "r²SCAN+U (U = 2.3 eV on Co)", "before_relaxation": {"source": "a measured one from the Crystallography Open Database", "space_group": "P6_3/m", "cell": {"a": 10.548, "c": 6.526}, "sites": [["Na", "2b", 0, 0, 0], ["Na", "4f", "1/3", "2/3", 0.0291], ["Na", "6h", 0.145, 0.3149, 0.25], ["Co", "6g", 0.5, 0, 0], ["P", "6h", 0.3699, 0.1914, 0.25], ["O", "6h", 0.2035, 0.1007, 0.25], ["O", "6h", 0.4408, 0.0928, 0.25], ["O", "12i", 0.1378, 0.4246, 0.5563], ["F", "6h", 0.1383, 0.6208, 0.25]]}}, "values": {"formation_energy_eV_per_atom": -2.406, "energy_above_hull_meV_per_atom": 0, "band_gap_eV": 3.72, "gap_is_direct": true, "least_direct_gap_eV": 3.72, "density_g_per_cm3": 3.49, "volume_Å3_per_atom": 11.56, "magnetic_order": "antiferromagnetic", "kind_of_order_is_decided_in_this_method": true, "net_moment_μB_per_formula_unit": 0.0, "dimensions_of_bonding": 3, "is_polar": false, "nearest_neighbours_Å": {"P–O": 1.53, "Co–O": 2.01, "Co–F": 2.14, "Na–F": 2.31, "Na–O": 2.33}, "neighbours": {"Na1": "6 O at 2.46 Å [NaO₆ octahedron, angles 80 to 100°]", "Na2": "3 F at 2.33 Å and 3 O at 2.37 Å [3 more O at 3.14 Å]", "Na3": "1 F at 2.31 Å and 5 O at 2.33 to 2.59 Å", "Co": "4 O (2 at 2.01 and 2 at 2.14 Å) and 2 F at 2.14 Å [CoO₄F₂ octahedron, angles 76 to 104°]", "P": "4 O (1 at 1.53, 2 at 1.54 and 1 at 1.56 Å)", "O1": "1 P at 1.53 Å and 4 Na (1 at 2.45, 2 at 2.46 and 1 at 2.59 Å)", "O2": "1 P at 1.56 Å, 2 Co at 2.14 Å and 1 Na at 2.58 Å", "O3": "1 P at 1.54 Å, 1 Co at 2.01 Å (P–O–Co 133°) and 2 Na at 2.33 and 2.37 Å", "F": "2 Co at 2.14 Å and 3 Na (1 at 2.31 and 2 at 2.33 Å)"}, "shortest_distances_of_other_pairs_Å": {"Na–Na": 2.81, "Na–Co": 3.04, "Co–Co": 3.27}, "lowest_mixture_of_other_formulas": [{"formula": "NaCoPO4", "space_group": "Pnma", "share_of_atoms": 0.778, "formation_energy_eV_per_atom": -2.234, "structure_is_from": "the Materials Project"}, {"formula": "NaF", "space_group": "Fm-3m", "share_of_atoms": 0.222, "formation_energy_eV_per_atom": -2.962, "structure_is_from": "the Materials Project"}], "energy_above_that_mixture_meV_per_atom": -11}, "measured": ["Measured at 293 K: a = 10.548 Å and c = 6.526 Å (Dalton transactions, 2014; COD 7031726). That crystal was made under high pressure. The relaxed volume is 0.8% smaller. In the measured cell, the relaxed fractional coordinates put every atom within 0.08 Å of its measured place.", "Measured on Na2CoPO4F (Pbcn): volume 11.75 Å³/atom (298 K, diffraction)."], "notes_on_the_results": {"notes": ["Through its 6 O, Na1 shares faces with 2 Na, edges with 6 Na, and corners with 6 P. Through its 3 O and 3 F, Na2 shares a face with 1 Na, edges with 3 Na and 3 Co, and corners with 3 Co and 3 P. Through its 5 O and 1 F, Na3 shares edges with 4 Na, 2 Co and 1 P, and corners with 2 Na (Na–O–Na 162°), 2 Co and 3 P. Through its 4 O and 2 F, Co shares edges with 4 Na and 2 Co, and corners with 4 Na and 4 P. Through its 4 O, P shares an edge with 1 Na, and corners with 7 Na and 4 Co.", "Another structure of this formula, a measured one (COD 7203980) in space group Pbcn, lies 1 meV per atom below the crystal, which counts as a tie, and has nearly the same volume.", "Occupations of the d shells' natural orbitals, out of 1 for each spin, with U = 2.3 eV on Co: Co, majority 1.00 × 4, 0.99 and minority 1.00, 0.99, 0.12, 0.08, 0.04.", "The electrons with a U may settle in several states, and this is the lowest that a search found in this cell.", "The band gap is direct, at a point near k = (0.36, 0.28, 0). The conduction bands are as low at Γ, to within 0.01 eV. Here k is in the reciprocal axes of the conventional cell."]}, "run_times": {"relaxation_and_ground_state": ["The learned potential PET-OMat, first guess at the structure, which DFT may not use (54 atoms): 13 s on 4 vCPUs (Intel Xeon).", "r²SCAN+U single point, 21 runs: from 7 s (54 atoms, 12 k-points, spin-polarised, light settings) to 2.7 min (108 atoms, 32 k-points, spin-polarised, light settings) on 16 vCPUs, summing to 13 min.", "r²SCAN+U search for the lowest filling of the orbitals, 2 runs (54 atoms, 12 k-points, spin-polarised, light settings): 23 s to 17 min each on 16 vCPUs.", "r²SCAN+U relaxation (54 atoms, 36 k-points, spin-polarised, 6 steps): 61 s on 16 vCPUs (Intel Xeon).", "r²SCAN+U single point with band energies, 2 runs (54 atoms, 96 k-points, spin-polarised): 58 s (bands at 52 k-points) and 97 s (bands at 32 k-points) on 16 vCPUs.", "Together these used 9.2 vCPU-hours."]}}